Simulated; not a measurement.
{"formula": "Y2FeNiC", "space_group": "P4/mmm", "property": "magnetocrystalline anisotropy and orbital moments", "method": {"name": "r²SCAN with spin–orbit coupling, in the projected form, by second variation, summed by tetrahedra", "program": "dft", "known_error": "On 20 ferromagnetic metals in our tests, given their measured structures and orders, it had the measured easy direction for 16 and the anisotropy constant within a factor of two for 10, but another order can reverse its sign. r²SCAN has no unique form for spins that can tilt. On 60 random magnets with small cells, in the DFT code but with smearing, older PAW data and coarser k-meshes, the spin–orbit part in its multicollinear form, which we trust less, differed from the projected form's by a median of 21%, and had the other sign for 6. In the projected form, second variation came within 10% of self-consistent runs for 56 of the 58 of those that had both."}, "notes": ["In the calculated order, spins are opposed in all of the Fe–Fe pairs at 3.66 Å and in none at 4.91 Å. The real crystal's pattern can be another.", "The anisotropy is for 0 K, and includes the dipolar energy. We haven't tested the orbital moments against measurements.", "The remaining notes are on the crystal's structure and ground state.", "r²SCAN puts the magnetic metals Cr, Fe and Co too low in energy beside many of their compounds, so one that has been made can seem unstable, most of all where that element is among its competing phases.", "r²SCAN can give a metal moments that are too large, or that the real one lacks, and can choose the wrong order."], "structure": {"cell": {"a": 4.91, "c": 3.657}, "sites": [["Y", "2e", 0, 0.5, 0.5], ["Fe", "1a", 0, 0, 0], ["Ni", "1c", 0.5, 0.5, 0], ["C", "1b", 0, 0, 0.5]], "relaxed_in": "r²SCAN", "starting_structure": "a calculated one from the Alexandria database"}, "values": {"anisotropy_constant_MJ_per_m3": 0.11, "anisotropy_energy_meV_per_magnetic_atom": 0.058, "easy_axis": "c", "direction_is_clear_of_the_k_point_error": true, "orbital_moments_μB": {"spins along c": {"Fe": 0.044, "Ni": 0.056}, "spins along a": {"Fe": 0.025, "Ni": 0.046}}}, "ground_state": {"method": "r²SCAN", "program": "dft", "energy_above_hull_meV_per_atom": 107, "magnetic_order": "antiferromagnetic"}, "notes_on_the_results": {"notes": ["Spin–orbit coupling is added to the collinear state by second variation. In r²SCAN the spin moments within atomic spheres are Fe ±1.89, Ni ±0.51 μB. The magnetic atoms are taken to be those of Fe.", "The easy axis is c. Spins at right angles to it, along a, cost 0.058 meV per magnetic atom more, so K = 0.106 MJ/m³, to within about 0.009 from the k-points and how they are summed.", "In meV per magnetic atom, the energy along a less that along c is made of +0.064 from spin–orbit coupling in second variation with smearing, +0.009 from removing the smearing and −0.015 from the dipolar fields between the atoms (without a sample's shape). Half the change in each element's spin–orbit energy is Y +0.033, Fe +0.089, Ni −0.063, C +0.002. That splits what two elements cause together equally between them, and would add up to the first part if second order were exact.", "Orbital moments are means over a site's atoms, projected on orthogonalised (Löwdin) atomic orbitals, in second variation, and positive where parallel to the atom's spin.", "The dipolar part is summed over the spin density of the run without spin–orbit coupling. It leaves out each atom's field on itself, taking an atom to be all the points that lie nearest to it. With touching spheres as the atoms, it would be −0.023 meV per magnetic atom, in place of −0.015.", "In its projected form, r²SCAN sees the spin density only along the direction that is being tested, so a tilt of the spins away from that direction has no exchange field.", "The finest k-mesh has 1,728 points. The directions' energies are summed on it by tetrahedra, which have no smearing but converge more slowly with the k-mesh. The density, the spin and orbital moments and the elements' shares have a Gaussian smearing of 0.1 eV. The PAW data and the cutoff, of 561 eV, are the defaults of the DFT code."]}, "run_times": {"this_property": ["r²SCAN single point (10 atoms, 216 k-points, spin-polarised): 48 s on 4 vCPUs (Intel Xeon).", "NumPy and SciPy, dipolar sum over the spin density: 12 s on 4 vCPUs (Intel Xeon).", "r²SCAN single point with force-theorem magnetic anisotropy, continued from the converged state (10 atoms, 216 k-points, 1,728-point k-mesh for the non-self-consistent bands, spin-polarised): 5.4 min on 4 vCPUs (Intel Xeon).", "Together these used 26 vCPU-minutes."]}}